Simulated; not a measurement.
{"formula": "Ta2O3(TeO3)2", "space_group": "P2_1/c", "property": "point defect", "of": {"defect": "Ta on Te's site", "site": ["Te", "4e", 0.461, 0.064, 0.8338]}, "method": {"name": "r²SCAN supercell at one k-point, searched from several starting structures in PBEsol, relaxed in VASP, given its energies by single points in our DFT code, corrected for its size, and set against HSE06's band edges", "program": "VASP 6.6.1 for the supercells' structures, with our DFT code for their energies, our DFT code for the band edges and the permittivity, and pydefect 0.10.1 for the correction", "known_error": "This sort of defect wasn't checked systematically, but donors' levels deeper than 0.1 eV were 0.4 eV from measured ones on average, and anion vacancies' 0.6 eV; formation energies were 0.5 eV off for Schottky and Frenkel pairs, nearly all in halides, and a like calculation of neutral oxygen vacancies was 0.8 eV off. All those tests but the oxygen vacancies' had VASP's energies for the supercells, and not our DFT code's. The cells weren't relaxed again in our DFT code, which would usually change the energies only slightly. A capture's relaxation and emission peak are more sensitive to that."}, "notes": ["Each charge's spin was chosen at a k-point that splits degenerate levels, and in PBEsol unless another came close there, so a higher one may be the true one. Only the nearest neighbours are listed, so longer bonds may be left out. In such a compound of Ta, HSE06's gap may be too wide as well as too narrow, and the levels' depths err with it. The edges' error also passes into the formation energies of charged states, and of those with a shallow or localised carrier.", "The remaining notes are on the crystal's structure and ground state.", "In a wide-gap oxide of Ti, V, Nb, Ta, Mo or W, the gap in r²SCAN is typically 0 to 15% below the measured edge of absorption, by our tests."], "caution": "Some of these results are doubtful; see the notes after them.", "structure": {"cell": {"a": 7.155, "b": 7.557, "c": 14.731, "beta": 102.78}, "sites": [["Ta", "4e", 0.0538, 0.2011, 0.9329], ["Ta", "4e", 0.3671, 0.0042, 0.5986], ["Te", "4e", 0.1292, 0.6367, 0.8162], ["Te", "4e", 0.461, 0.064, 0.8338], ["O", "2a", 0, 0, 0], ["O", "2d", 0.5, 0, 0.5], ["O", "4e", 0.0946, 0.5923, 0.6886], ["O", "4e", 0.1142, 0.0977, 0.3531], ["O", "4e", 0.1751, 0.6705, 0.0526], ["O", "4e", 0.2076, 0.196, 0.5439], ["O", "4e", 0.2771, 0.0487, 0.7202], ["O", "4e", 0.2845, 0.065, 0.9104], ["O", "4e", 0.3986, 0.657, 0.8327], ["O", "4e", 0.4803, 0.1914, 0.3284]], "relaxed_in": "r²SCAN", "starting_structure": "a measured one from the Crystallography Open Database"}, "values": {"host_band_gap_eV": 4.67, "stable_charges": null, "transition_levels": [{"charges": "+1/0", "above_valence_band_eV": 3.13, "below_conduction_band_eV": 1.54}, {"charges": "0/-1", "above_valence_band_eV": null, "below_conduction_band_eV": null}, {"charges": "-1/-2", "above_valence_band_eV": null, "below_conduction_band_eV": null}, {"charges": "-2/-3", "above_valence_band_eV": 3.92, "below_conduction_band_eV": 0.75}], "formation_energy_with_fermi_level_at_valence_band_top_eV": {"+1": -0.57, "0": 2.56, "-1": null, "-2": 10.07, "-3": 13.99}, "formation_energy_with_fermi_level_in_mid_gap_eV": 1.77, "growth_for_these_energies": {"favours_the_defect": "most", "chemical_potentials_from_elements_at_0_K_eV": {"Ta": -6.68, "Te": 0.0}, "in_equilibrium_with": ["elemental Te", "solid Ta₆O₁₃(TeO₃)₂ (structure by analogy)"]}, "opposite_growth": {"chemical_potentials_from_elements_at_0_K_eV": {"Ta": -8.19, "Te": -0.99}, "in_equilibrium_with": ["O₂ gas at 1000 K and 1 bar", "solid Ta₂Te₄O₁₃ (structure by analogy)"], "adds_to_formation_energy_eV": 0.52}, "unpaired_electrons": {"+1": 0, "0": 1, "-1": 0, "-2": 1, "-3": 0}, "capture_of_a_carrier": {"charge_before": 0, "captures": "hole", "zero_phonon_line_eV": 3.13, "relaxation_energy_eV": 1.64, "mean_phonon_energy_meV": 47, "huang_rhys_factor": null, "classical_barrier_to_nonradiative_capture_eV": 0.34, "emission_peak_if_radiative_eV": 1.49, "emission_width_at_300_K_eV": 0.77}}, "ground_state": {"method": "r²SCAN", "program": "our DFT code", "energy_above_hull_meV_per_atom": 0, "magnetic_order": "none"}, "notes_on_the_results": {"notes": ["Charges from +1 to −3 were calculated, in a supercell of 104 atoms whose images lie 10.4 Å apart. There, at one mean-value k-point, away from Γ, VASP relaxed 17 defect structures with PBEsol, and then, with r²SCAN, the best at each charge that the defect held. A relaxation stops, often at its first step in the second functional, once it is predicted to gain under 4 meV more in the first or 8 meV in the second, and that gain is counted. One that runs out of steps may have up to 50 meV left. The size correction (after Kumagai and Oba) uses a static permittivity of 20 to 27 by axis. Of two sites it is on the one that is lowest at a charge of +1, by 0.53 eV in PBEsol. Its other charges were started only there, and on another site its levels may differ.", "Aligned by the mean electrostatic potential, HSE06's valence-band top lies 0.61 eV below r²SCAN's, and its conduction-band bottom 0.32 eV above r²SCAN's, whose gap is 3.74 eV with the supercell's settings. These values leave out spin–orbit coupling, which narrows the ground state's gap by 0.10 eV. Unless it is said below, a deep level stays put while those edges move, so its depth changes by that edge's shift.", "The formation energies and levels are from single points in our DFT code with r²SCAN, at the same k-point, on the structures that VASP relaxed: the perfect cell's and the defect's at charges of +1, 0, −1, −2 and −3. The elements' energies are our DFT code's too, as the chemical potentials are. The structures, the spins, the orbitals that decide which states count and the relaxation that follows a capture are VASP's. So are r²SCAN's own gap and band edges above, and the energy by which the perfect crystal traps a carrier, which therefore compares only roughly with the energies here.", "At a charge of +1, it has 4 O at 1.83 to 2.22 Å, where Te had 3 O at 1.86 to 1.89 Å, and lies 0.6 Å off the site, and one O atom has moved 1.0 Å off its site. At a charge of 0, with one unpaired electron and 61% of the atoms' spin on one Te, it has 4 O at 1.81 to 1.92 Å, where Te had 3 O at 1.86 to 1.89 Å, and lies 0.5 Å off the site, and one O atom has moved 1.3 Å towards the defect's site. At a charge of −2, with one unpaired electron and 64% of the atoms' spin on one Te, it has 5 O at 1.83 to 2.05 Å, where Te had 3 O at 1.86 to 1.89 Å, and lies 0.6 Å off the site, and one O atom has moved 1.7 Å towards the defect's site. At a charge of −3, it has 5 O at 1.84 to 2.02 Å, where Te had 3 O at 1.86 to 1.89 Å, and lies 0.6 Å off the site, and one O atom has moved 1.6 Å towards the defect's site.", "At a charge of −1 it or the atoms near it can rearrange, but the best such structure that was found misses being stable by 0.71 eV where it comes nearest: it has 5 O at 1.82 to 2.06 Å, where Te had 3 O at 1.86 to 1.89 Å, and lies 0.6 Å off the site, and one O atom has moved 1.1 Å towards the defect's site.", "At a charge of 0 the defect can capture a hole from the valence-band top, which frees 3.13 eV. The atoms then move, by 15.8 amu^½ Å in mass-weighted distance, and give 1.64 eV to phonons, so the emission peaks at 1.49 eV. Of that relaxation, 0.28 eV is the correction for the cell's size, mostly for the ions' polarisation beyond it. The motion and its forces are only those within the cell. By the forces that set off that motion, the phonons' mean energy is 47 meV, and so the Huang–Rhys factor is 35. That makes the band 0.65 eV wide at half its height in the cold, and 0.77 eV at 300 K. The two states' parabolas cross 0.34 eV up, which is the classical barrier to capture without light. Any error in HSE06's gap passes into these energies. Stiff modes rule the phonons' mean energy, and far softer ones the atoms' motion, so that Huang–Rhys factor can't be trusted. This isn't the light of a transition within Ta's own d or f shells, which wasn't calculated. The hole is taken from its band's edge, though by this method it first traps itself in this crystal, by 0.71 eV, which would lower the zero-phonon line by as much. In our tests in GaN, this method's emission peaks were 0.15 to 0.9 eV too low.", "At a charge of −3 at least one starting structure didn't settle, or rearranged the whole cell, and is left out. Where Ta has a partly filled d or f shell, its levels are less sure, since r²SCAN misplaces such a shell.", "The closed shell at a charge of −1 came out unstable beside a stable open one, from whose structure it wasn't started. So a lower form or spin of it may have been missed, and its energy and levels aren't settled.", "These numbers aren't settled, and are only for information. The charges that came out stable are +1, 0, −2 and −3. With the Fermi level at the valence-band top, the formation energy came out at 7.03 eV at a charge of −1. Counted from the valence-band top, the runs put the level (0/−2) at 3.75 eV.", "O₂ is taken as no richer than at 1000 K and 1 bar, and all else is at 0 K. With the Fermi level less than 0.57 eV above the valence-band top, or less than 0.01 eV below the conduction-band bottom, its energy is below zero, so it would form until it had pushed the Fermi level back."]}, "run_times": {"this_property": ["Our DFT code, r²SCAN single point (52 atoms, 18 k-points): 15 s on 16 vCPUs (Intel Xeon).", "Our DFT code, HSE06 single point with band energies (52 atoms, 8 k-points, bands at 2 k-points): 2.1 min on 32 vCPUs (AMD EPYC).", "Our DFT code, r²SCAN single point with band energies (52 atoms, 24 k-points, bands at 4 k-points): 11 s on 16 vCPUs (AMD EPYC).", "Our DFT code, r²SCAN DFPT Γ-point phonons, permittivity and Born charges with their ground state (52 atoms, 18 k-points, further k-points of its own for the field's response): 2.8 min on 16 vCPUs (AMD EPYC).", "pydefect, finite-size charge corrections, 20 runs: 1 to 3 s each on 4 vCPUs (AMD EPYC), summing to 39 s.", "Our DFT code, r²SCAN single point, 6 runs (104 atoms, 1 k-point): from 45 s (charged cell) to 81 s (spin-polarised, charged cell) on 4 vCPUs (Intel Xeon), summing to 6.1 min.", "Its runs, timed or not, include those on the perfect crystal, and any on an element, but not those behind its hull of competing phases."]}}